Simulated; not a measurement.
{"formula": "C22H36CdN6O10S4", "space_group": "P-1", "property": "effective masses", "method": {"name": "r²SCAN+rVV10 without spin–orbit coupling or phonons, as the bare bands' conductivity masses, averaged over each edge's carriers at 300 K", "program": "The DFT code and BoltzTraP2 26.3.1"}, "notes": ["A carrier's mass is the harmonic mean over directions.", "The distance to the next band is the least at one k-point, among the states within 0.1 eV of the edge.", "A density-of-states mass gives the effective density of states at 300 K, and can lie under the conductivity mass where a band isn't parabolic.", "Values are capped at 50 mₑ. A heavier mass is only rough, and the interpolation's noise can make it far too light.", "Coordinates of k are in the reciprocal axes of the conventional cell.", "The remaining notes are on the crystal's structure and ground state.", "In a crystal of molecules, the gap in r²SCAN+rVV10 was typically 35 to 45% narrower than by G₀W₀ in our tests."], "structure": {"cell": {"a": 8.347, "b": 9.334, "c": 10.503, "alpha": 97.54, "beta": 111.92, "gamma": 101.89}, "sites": [["N", "2i", 0.1324, 0.7726, 0.8329], ["N", "2i", 0.2498, 0.7268, 0.3545], ["N", "2i", 0.2712, 0.3142, 0.8636], ["H", "2i", 0.0179, 0.4478, 0.8634], ["H", "2i", 0.0594, 0.6673, 0.038], ["H", "2i", 0.0829, 0.3648, 0.6872], ["H", "2i", 0.0966, 0.0994, 0.6237], ["H", "2i", 0.132, 0.4823, 0.4544], ["H", "2i", 0.1571, 0.2094, 0.5137], ["H", "2i", 0.1801, 0.5019, 0.2386], ["H", "2i", 0.2182, 0.7235, 0.6031], ["H", "2i", 0.3102, 0.433, 0.7185], ["H", "2i", 0.305, 0.4008, 0.4483], ["H", "2i", 0.3296, 0.0453, 0.8091], ["H", "2i", 0.3368, 0.9282, 0.5069], ["H", "2i", 0.411, 0.5904, 0.3391], ["H", "2i", 0.4509, 0.8093, 0.7102], ["H", "2i", 0.4441, 0.8819, 0.17], ["H", "2i", 0.4901, 0.265, 0.0136], ["H", "2i", 0.4579, 0.6218, 0.097], ["H", "2i", 0.5086, 0.8456, 0.5013], ["Cd", "1a", 0, 0, 0], ["C", "2i", 0.0073, 0.6659, 0.1192], ["C", "2i", 0.146, 0.7783, 0.2515], ["C", "2i", 0.1736, 0.3018, 0.9379], ["C", "2i", 0.1967, 0.1947, 0.6214], ["C", "2i", 0.2102, 0.3372, 0.7194], ["C", "2i", 0.2689, 0.5062, 0.4587], ["C", "2i", 0.2769, 0.5761, 0.3381], ["C", "2i", 0.3541, 0.7414, 0.6065], ["C", "2i", 0.3715, 0.8226, 0.4941], ["C", "2i", 0.426, 0.1413, 0.8033], ["C", "2i", 0.4458, 0.2812, 0.9067], ["O", "2i", 0.0469, 0.8029, 0.7201], ["O", "2i", 0.1592, 0.6461, 0.8373], ["O", "2i", 0.1962, 0.8719, 0.9484], ["O", "2i", 0.3662, 0.1633, 0.6632], ["O", "2i", 0.3944, 0.601, 0.5905], ["S", "2i", 0.1589, 0.9628, 0.2635], ["S", "2i", 0.2492, 0.2618, 0.0997]], "relaxed_in": "r²SCAN+rVV10", "starting_structure": "a measured one from the Crystallography Open Database"}, "values": {"electron_mass_mₑ": 5.3, "electron_masses_by_direction_mₑ": {"at 16° from [101]": 2.9, "at 20° from [110]": 6.8, "at 17° from [1−1−1]": 15}, "electron_density_of_states_mass_mₑ": 4.2, "effective_density_of_conduction_states_at_300_K_per_cm3": 2.2e+20, "conduction_bottom_at": "zone-boundary point k = (0.5, 0, −0.5)", "distance_to_the_next_conduction_band_eV": 0.11, "hole_mass_mₑ": 8.2, "hole_masses_by_direction_mₑ": {"at 7° from [101]": 4.3, "at 16° from [110]": 8.5, "at 6° from [1−1−1]": "over 50"}, "hole_density_of_states_mass_mₑ": 6.5, "effective_density_of_valence_states_at_300_K_per_cm3": 4.2e+20, "valence_top_at": "zone-boundary point k = (0, 0.5, 0)", "distance_to_the_next_valence_band_eV": 0.05}, "ground_state": {"method": "r²SCAN+rVV10", "program": "dft", "energy_above_hull_meV_per_atom": 323, "magnetic_order": "none"}, "notes_on_the_results": {"notes": ["Holes, whose edge lies at the zone-boundary point k = (0, 0.5, 0): 4.33 mₑ at 7° from [101], 8.53 at 16° from [110] and 52 at 6° from [1−1−1], with a harmonic mean of 8.17. Their density-of-states mass, with all bands and valleys, is 6.53 mₑ. At the edge's own wavevector, the next band lies 0.17 eV lower. Among the states within 0.1 eV of the edge, that vertical distance falls to about 0.05 eV."], "on_the_method": {"known_error": "We have no test on crystals of molecules or on bands as narrow as its electrons' and holes', whose masses depend strongly on the functional, and whose real carriers often hop as small polarons."}}, "run_times": {"this_property": ["r²SCAN+rVV10 single point with band energies, 5 runs (79 atoms, 18 k-points): from 21 s (bands at 42 k-points) to 2.8 min (bands at 320 k-points) on 16 vCPUs, summing to 6.7 min.", "BoltzTraP2, band interpolation and Boltzmann transport (79 atoms, 10 bands, 303 irreducible k-points): 6 s on 4 vCPUs (AMD EPYC).", "Together these used 1.8 vCPU-hours."]}}